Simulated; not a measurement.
{"formula": "In2Sn2Bi", "space_group": "I4/mmm", "property": "Mössbauer parameters", "of": {"nucleus": "119Sn"}, "method": {"name": "r²SCAN+rVV10", "program": "dft", "known_error": "In our tests its isomer shifts missed 27 measured ones by 0.12 mm/s on average, and its splittings were typically a quarter off, and too large for tin(II)."}, "notes": ["The parameters are for atoms at rest. Velocities are for the γ ray of 23.87 keV. The splitting has the sign of eQVzz, for the excited level's tabulated quadrupole moment Q of −132 mb (Stone, IAEA, INDC(NDS)-0833, 2021).", "The isomer shift is against CaSnO₃ or SnO₂, from the density at the nucleus by a straight line that is fitted to the measured shifts of 27 sites. How well it ranks similar crystals hasn't been tested.", "Spin–orbit coupling is left out, which can move the gradients at and beside In, Sn and Bi. In our tests it moved some heavy elements' by next to nothing, and Bi's in Bi₂Se₃ by over half."], "values": {"sites": {"Sn": {"isomer_shift_mm_per_s": 2.87, "quadrupole_splitting_mm_per_s": 0.27, "Vzz_1e21_V_per_m2": -3.22, "asymmetry": 0, "Vzz_axis": "along c"}}}, "structure": {"cell": {"a": 3.502, "c": 22.437}, "sites": [["In", "4e", 0, 0, 0.3947], ["Sn", "4e", 0, 0, 0.2032], ["Bi", "2a", 0, 0, 0]], "relaxed_in": "r²SCAN+rVV10", "starting_structure": "a calculated one from the Alexandria database"}, "ground_state": {"method": "r²SCAN+rVV10", "program": "dft", "energy_above_hull_meV_per_atom": 117, "magnetic_order": "none"}, "notes_on_the_results": {"notes": ["At Sn, a coarser mesh of k-points changes the quadrupole splitting by 0.02 mm/s.", "By Löwdin's projections, Sn's valence shell holds 1.63 s and 2.29 p electrons, of which the p orbital along the axis of Vzz holds 0.78 electrons, and the two across it 0.75 each on average. These counts move charge from anions to cations, so they compare only between sites with like neighbours, and to about 0.03 electron. In our tests an imbalance of under 0.2 electron followed the gradient poorly. In a few test crystals an s electron was worth about +3.6 mm/s of shift, and a p electron −0.4."]}, "run_times": {"this_property": ["r²SCAN+rVV10 single point with electric field gradients (5 atoms, 3,125 k-points): 9 s on 16 vCPUs (AMD EPYC).", "r²SCAN+rVV10 single point with electric field gradients (5 atoms, 1,600 k-points): 22 s on 4 vCPUs (AMD EPYC).", "r²SCAN+rVV10 single point (5 atoms, 675 k-points): 15 s on 4 vCPUs (AMD EPYC).", "Together these used 4.9 vCPU-minutes."]}}